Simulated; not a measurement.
{"formula": "CuMg30AlO32", "space_group": "P4/mmm", "property": "Bader charges", "method": {"name": "r²SCAN, with Bader's analysis of the density", "program": "our DFT code", "known_error": "In our tests on over 100 crystals, our DFT code's and VASP's mean charges of an element differed by 0.01 e in the median, and by about 0.3 e at most, in perchlorates, where our DFT code's match a calculation with all the electrons."}, "notes": ["Sites are numbered by element in the order of the structure's list, and are given only where an element's atoms differ by 0.05 e or more.", "A Bader charge is not an oxidation state: in a salt it's usually smaller, and in an alloy it also counts how the atoms share the space.", "Our own script averages the atoms' charges, and gives any maximum of the density on a bond between two like atoms of a non-metal or metalloid to those atoms.", "The remaining notes are on the crystal's structure and ground state.", "r²SCAN binds monovalent Cu in oxides too weakly against divalent Cu and the metal, by about 0.1 eV for each Cu atom in our test against measurement. So it makes Cu₂O unstable against CuO and Cu, though the real one is stable.", "r²SCAN puts Cu's and Ag's filled d levels too high, so such a compound's gap is typically 0.8 to 1.5 eV too narrow, and can close."], "caution": "The crystal's structure or ground state is in some doubt; see the notes after the results.", "values": {"mean_charges_e": {"Cu": 0.63, "Mg": 1.74, "Al": 2.57, "O": -1.73}, "charges_of_unlike_sites_e": {"O1": -1.72, "O2": -1.74, "O3": -1.74, "O4": -1.69, "O5": -1.75, "O6": -1.74, "O7": -1.74, "O8": -1.74}, "mean_basin_volumes_Å3": {"Cu": 10.8, "Mg": 4.5, "Al": 3.3, "O": 14.0}}, "structure": {"cell": {"a": 8.395, "c": 8.43}, "sites": [["Cu", "1a", 0, 0, 0], ["Mg", "1c", 0.5, 0.5, 0], ["Mg", "1d", 0.5, 0.5, 0.5], ["Mg", "2e", 0, 0.5, 0.5], ["Mg", "2f", 0, 0.5, 0], ["Mg", "4j", 0.2481, 0.2481, 0], ["Mg", "4k", 0.2501, 0.2501, 0.5], ["Mg", "8s", 0.2481, 0, 0.2468], ["Mg", "8t", 0.2496, 0.5, 0.2489], ["Al", "1b", 0, 0, 0.5], ["O", "2g", 0, 0, 0.2806], ["O", "2h", 0.5, 0.5, 0.2514], ["O", "4i", 0, 0.5, 0.2539], ["O", "4l", 0.2594, 0, 0], ["O", "4m", 0.2391, 0, 0.5], ["O", "4n", 0.251, 0.5, 0], ["O", "4o", 0.2485, 0.5, 0.5], ["O", "8r", 0.2494, 0.2494, 0.2504]], "relaxed_in": "r²SCAN", "starting_structure": "a calculated one from the Materials Project"}, "ground_state": {"method": "r²SCAN", "program": "our DFT code", "energy_above_hull_meV_per_atom": 25, "magnetic_order": "none"}, "notes_on_the_results": {"notes": ["The remaining notes are on the crystal's structure and ground state.", "Learned potentials relaxed some other structures of this formula and put them higher, and DFT didn't calculate them, so one may still be lower."]}, "run_times": {"this_property": ["Our DFT code, r²SCAN single point with Bader charges (64 atoms, 5×5×5 k-mesh): 34 s on 16 vCPUs (AMD EPYC)."]}}